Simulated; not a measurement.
{"formula": "Na2BaMnI6", "space_group": "R3", "property": "magnetic ground state among collinear orders", "method": {"name": "r²SCAN+U+rVV10 (U = 1.7 eV on Mn)", "program": "dft", "known_error": "On oxides and halides with a U in our tests, it told rightly whether a magnet has a net moment or is an antiferromagnet in 158 of 184, missed measured ordered moments by 0.3 μB on average, and gave an order to 10 of 11 that really have none. Its competing phases and elements may have used any of our builds. Put on one zero, their energies agreed within 0.13 meV per atom in nine of ten, but about one magnetic run in fifty ended in another state."}, "notes": ["The moments are spins alone, and a site's is that within a sphere whose radius is about 0.4 of its atom's shortest bond.", "The values with spin–orbit coupling rest on a further run, with no atom moved and the spins started along c. All the others leave it out.", "In our tests on five chlorides and bromides, the gap in r²SCAN with a U was up to 1.5 eV too narrow.", "With spin–orbit coupling a gap in r²SCAN+U+rVV10 is usually too narrow, so it needn't be nearer the real one than the gap without."], "caution": "Some of these results are doubtful; see the notes after them.", "values": {"magnetic_order": "antiferromagnetic", "kind_of_order_is_decided_in_this_method": false, "net_moment_μB_per_formula_unit": 0.0, "site_moments_μB": {"Mn": [4.65, -4.65]}, "with_spin_orbit": {"sizes_of_spin_moments_μB": {"Mn": 4.65}}, "without_it_on_the_same_k_points": {"sizes_of_spin_moments_μB": {"Mn": 4.65}}, "list_of_orders": [{"order": "the ground state's order (spins opposed in none of the Mn–Mn pairs at 7.90 Å and all at 8.56 Å)", "energy_meV_per_magnetic_atom": -0.4}, {"order": "spins opposed in 2/3 of the Mn–Mn pairs at 7.90 Å and 1/3 at 8.56 Å", "energy_meV_per_magnetic_atom": -0.4}, {"order": "spins opposed in 2/3 of the Mn–Mn pairs at 7.90 Å and 2/3 at 8.56 Å", "energy_meV_per_magnetic_atom": -0.2}, {"order": "parallel spins", "energy_meV_per_magnetic_atom": 0}]}, "structure": {"cell": {"a": 7.902, "c": 21.711}, "sites": [["Na", "3a", 0, 0, 0], ["Na", "3a", 0, 0, 0.4892], ["Ba", "3a", 0, 0, 0.1873], ["Mn", "3a", 0, 0, 0.6788], ["I", "9b", 0.0079, 0.3174, 0.7513], ["I", "9b", 0.0275, 0.7214, 0.5944]], "relaxed_in": "r²SCAN+U+rVV10 (U = 1.7 eV on Mn)", "starting_structure": "a calculated one from the Alexandria database"}, "ground_state": {"method": "r²SCAN+U+rVV10", "program": "dft", "energy_above_hull_meV_per_atom": 75}, "notes_on_the_results": {"notes": ["By their coarse meshes of k-points, the list's energies can be several meV off.", "The magnetic order is undecided, since the lowest states are too close to rank with confidence. One of them has a net moment of 5.0 μB per formula unit, and the values are for another. Spins are parallel out to 7.90 Å, and opposed in all of the Mn–Mn pairs at 8.56 Å and in all at 11.65 Å. The spins form alternating (001) layers, 7.2 Å apart. With its spins parallel, the net moment is 5.00 μB per formula unit, which counts the spin outside the spheres too. The spins lie 7.9 Å or more apart and hardly couple, so they would be paramagnetic at all but the lowest temperatures.", "This is the lowest state found from four collinear starts. The list's distances and energies, per Mn, are from rougher runs with fewer k-points, on the structure relaxed from parallel spins. With the full k-points, and relaxed only where that promised a gain, this state lies 0.3 meV per Mn below parallel spins. Relaxing this order promised next to no gain, so its structure is the one to which the parallel start relaxed. The gap depends on the order: in r²SCAN+U+rVV10 and on the same k-points, another state, with a net moment of 5.0 μB per formula unit, has a gap that is 0.06 eV narrower. In the rougher runs, an opposed order at −0.4 meV per Mn has a gap in r²SCAN+U+rVV10 that is 0.14 eV wider than parallel spins'.", "The ground state's band edges weren't searched for again with spin–orbit coupling, so its gap with that may be too wide."]}}